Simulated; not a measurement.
{"formula": "Sn6SiO8", "space_group": "F-43m", "property": "surface energy and band edges", "of": {"face": "(1 0 0)", "terminations": ["2 O, with Sn at 0.86 Å beneath it as cut", "2 O, with 4 Sn at 1.07 Å beneath it as cut"]}, "method": {"name": "r²SCAN on a slab, with HSE06 for the band edges that are marked so", "program": "dft", "known_error": "In our tests on ten faces, ionisation energies were on average 0.4 eV off in HSE06 and 0.8 in r²SCAN, and up to 1.1 and 1.7 too low (MgO), and seven faces' affinities 0.3 and 0.4 eV off on average, and up to 0.9 and 1.2; the surface energy is untested."}, "notes": ["The band edges are the crystal's own, and leave out the face's states in the gap, which either side may hold.", "The cut breaks 11.2 Sn–O (2.08 to 2.47 Å) bonds per nm², for the two new faces together.", "The slab's two sides differ, so its energy and stress are their means, and any pair of numbers is in the order of the terminations.", "The slab is bare and stoichiometric. A learned potential (PET-OMat) chose its cut and starting positions, from which r²SCAN relaxed it, with its middle held. A reconstruction may have been missed.", "The values leave out spin–orbit coupling.", "The remaining notes are on the crystal's structure and ground state.", "The gap in r²SCAN is typically 20 to 30% too narrow, by our tests."], "caution": "The crystal's structure or ground state is in some doubt; see the notes after the results.", "values": {"mean_surface_energy_J_per_m2": 0.72, "ionisation_energy_eV": [5.34, 5.94], "electron_affinity_eV": [3.59, 4.18], "ionisation_energy_hse06_eV": [5.54, 6.18], "electron_affinity_hse06_eV": [3.34, 3.98], "filled_surface_states_above_valence_top_eV": 0.48, "empty_surface_states_below_conduction_bottom_eV": 0.71, "mean_tensile_surface_stress_averaged_over_directions_N_per_m": 0.4, "outer_atoms_move_out_from_slab_middle_A": [{"O": -0.44}, {"O": 0.04}]}, "structure": {"cell": {"a": 10.358}, "sites": [["Sn", "24f", 0.2411, 0, 0], ["Si", "4c", 0.25, 0.25, 0.25], ["O", "16e", 0.1579, 0.1579, 0.1579], ["O", "16e", 0.8964, 0.8964, 0.8964]], "relaxed_in": "r²SCAN", "starting_structure": "a calculated one from the Open Quantum Materials Database", "slab": {"atoms": 45, "thickness_A": 15.5, "surface_cell": {"a": 7.32, "b": 7.32, "gamma": 90.0}}}, "ground_state": {"method": "r²SCAN", "program": "dft", "energy_above_hull_meV_per_atom": 54, "magnetic_order": "none"}, "notes_on_the_results": {"notes": ["Another cut of this face gives 0.73 J/m².", "The remaining notes are on the crystal's structure and ground state.", "Another structure of this formula, a measured one (COD 9010609) in space group P6_3mc, lies 9 meV per atom below the crystal."]}, "run_times": {"this_property": ["The learned potential PET-OMat, first guess at the structure, which DFT may not use (15 atoms): 9 s on 4 vCPUs (AMD EPYC).", "The learned potential PET-OMat, screening and relaxations of candidate slabs, 5 runs (at most 128 atoms): from 2.0 min (1 face) to 6.1 min (7 faces) on 16 vCPUs, summing to 17 min.", "r²SCAN relaxation in a fixed cell, 8 runs (cell with vacuum): from 11 s (30 atoms, 9 k-points, 6 steps) to 4.2 min (120 atoms, 4 k-points, 14 steps) on 16 vCPUs (AMD EPYC), summing to 9.2 min.", "r²SCAN single point, 16 runs: from 10 s (15 atoms, 45 k-points) to 2.5 min (15 atoms, 704 k-points) on 4 vCPUs (AMD EPYC), summing to 10 min.", "r²SCAN single point, 15 runs: from 12 s (15 atoms, 99 k-points) to 9.4 min (120 atoms, 32 k-points, cell with vacuum) on 16 vCPUs (AMD EPYC), summing to 38 min.", "r²SCAN single point with band energies, 4 runs (cell with vacuum): from 19 s (45 atoms, 9 k-points, bands at 11 k-points) to 3.8 min (120 atoms, 4 k-points, bands at 14 k-points) on 16 vCPUs, summing to 6.4 min.", "r²SCAN single point with band energies, 2 runs (15 atoms, bands at 1 k-point): 9 s (3×3×3 k-mesh) and 10 s (4×4×4 k-mesh) on 4 vCPUs (AMD EPYC).", "HSE06 single point (15 atoms, 4×4×4 k-mesh): 21 s on 16 vCPUs (AMD EPYC).", "HSE06 single point, 3 runs (cell with vacuum): from 3.0 min (30 atoms, 4 k-points) to 13 min (45 atoms, 4 k-points) on 16 vCPUs (AMD EPYC), summing to 23 min.", "Together these used 26 vCPU-hours.", "These runs were for 7 cuts of its faces together."]}}